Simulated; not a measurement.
{"formula": "Rb3Tl2I5", "space_group": "C2/m", "property": "relaxed structure and formation energy", "method": {"name": "r²SCAN+rVV10", "program": "our DFT code"}, "notes": ["A learned potential took the relaxation's first steps, and DFT finished it. No distortion of lower symmetry was looked for, except any that an order of spins or orbitals brings, so the crystal may be unstable against one.", "The values with spin–orbit coupling rest on a further run, with no atom moved. All the others leave it out. In our tests on six compounds, our DFT code and VASP differed by 0.01 eV per atom on average in the coupling's effect on the formation energy.", "The hull is built from a list of measured and predicted phases of these elements, in the same method. Most of those were relaxed by a learned potential and then loosely by DFT, which in a few left the potential's cell as it was.", "Without spin–orbit coupling, which lowers free atoms of Tl, Pb, Bi and Po, the cohesive energy is too high.", "A label such as Rb1 counts that element's sites, in the structure's order.", "The formation energy is relative to bcc Rb, hcp Tl and solid I₂.", "Our list of phases has no other structure of this formula, so none was compared.", "Without spin–orbit coupling, the gap in r²SCAN+rVV10 of a halide of Tl or Pb is typically about 10% too narrow.", "With spin–orbit coupling a gap in r²SCAN+rVV10 is usually too narrow, so it needn't be nearer the real one than the gap without."], "values": {"formation_energy_eV_per_atom": -1.303, "energy_above_hull_meV_per_atom": 13, "cohesive_energy_eV_per_atom": 2.75, "band_gap_eV": 3.4, "gap_is_direct": false, "least_direct_gap_eV": 3.42, "density_g_per_cm3": 4.7, "volume_Å3_per_atom": 45.89, "magnetic_order": "none", "formation_energy_with_spin_orbit_eV_per_atom": -1.26, "band_gap_with_spin_orbit_eV": 2.96, "least_direct_gap_with_spin_orbit_eV": 2.98, "dimensions_of_bonding": 3, "is_polar": false, "nearest_neighbours_Å": {"Tl–I": 3.51, "Rb–I": 3.58}, "neighbours": {"Rb1": "6 I (4 at 3.61 and 2 at 3.64 Å) [RbI₆ octahedron]", "Rb2": "6 I at 3.58 to 3.65 Å [RbI₆ octahedron]", "Tl": "6 I (2 at 3.51, 1 at 3.52 and 3 at 3.53 Å) [TlI₆ octahedron, angles 87 to 93°]", "I1": "4 Tl at 3.53 Å and 2 Rb at 3.58 Å", "I2": "3 Tl (2 at 3.51 and 1 at 3.52 Å) and 3 Rb (2 at 3.63 and 1 at 3.64 Å)", "I3": "1 Tl at 3.53 Å and 5 Rb (2 at 3.61, 2 at 3.62 and 1 at 3.65 Å)"}, "lowest_mixture_of_other_formulas": [{"formula": "RbI", "space_group": "Fm-3m", "share_of_atoms": 0.6, "formation_energy_eV_per_atom": -1.71, "structure_is_from": "the Materials Project"}, {"formula": "TlI", "space_group": "Cmcm", "share_of_atoms": 0.4, "formation_energy_eV_per_atom": -0.724, "structure_is_from": "the Materials Project"}], "energy_above_that_mixture_meV_per_atom": 13}, "structure": {"cell": {"a": 16.777, "b": 5.072, "c": 12.377, "beta": 119.38}, "sites": [["Rb", "2a", 0, 0, 0], ["Rb", "4i", 0.2038, 0, 0.7958], ["Tl", "4i", 0.4021, 0, 0.5961], ["I", "2c", 0, 0, 0.5], ["I", "4i", 0.1962, 0, 0.3111], ["I", "4i", 0.402, 0, 0.1075]], "relaxed_in": "r²SCAN+rVV10", "before_relaxation": {"source": "a calculated one from the Alexandria database", "space_group": "C2/m", "cell": {"a": 17.162, "b": 5.184, "c": 12.664, "beta": 119.34}, "sites": [["Rb", "2a", 0, 0, 0], ["Rb", "4i", 0.203, 0, 0.795], ["Tl", "4i", 0.4023, 0, 0.5976], ["I", "2c", 0, 0, 0.5], ["I", "4i", 0.1964, 0, 0.3114], ["I", "4i", 0.4018, 0, 0.1066]]}}, "notes_on_the_results": {"notes": ["Through its 6 I, Tl shares edges with 5 Tl, and corners with 2 Tl (Tl–I–Tl 180°). That count leaves out Rb.", "The relaxed crystal is itself among the listed phases, one from Alexandria.", "No moments survive from a start with parallel spins.", "The band gap is indirect, from the zone-boundary point k = (1, 0, 0) to the zone-boundary point k = (1, 0, −0.5). At their nearest, the two edges' k-points lie 0.29 Å⁻¹ apart. The least direct gap lies at the zone-boundary point k = (1, 0, 0). Here k is in the reciprocal axes of the conventional cell."], "on_the_method": {"known_error": "On compounds with a large volume per atom in our tests, it missed measured formation enthalpies by 0.06 eV per atom and volumes by 1.7% on average. Its competing phases and elements may have used any of our builds. Put on one zero, their energies agreed within 0.13 meV per atom in nine of ten, but about one magnetic run in fifty ended in another state."}}, "run_times": {"relaxation_and_ground_state": ["The learned potential PET-MAD, first guess at the structure, which DFT may not use (10 atoms): 12 s on 4 vCPUs (AMD EPYC).", "Our DFT code, r²SCAN+rVV10 single point, 2 runs (10 atoms): 12 s (24 k-points) and 27 s (20 k-points, spin-polarised) on 4 vCPUs (Intel Xeon).", "Our DFT code, r²SCAN+rVV10 relaxation, 2 runs (10 atoms): 6 s (20 k-points, 5 steps) and 7 s (108 k-points, 2 steps) on 16 vCPUs (AMD EPYC).", "Our DFT code, r²SCAN+rVV10 single point with band energies, 2 runs (10 atoms, 20 k-points): 10 s (bands at 62 k-points) and 17 s (bands at 44 k-points) on 16 vCPUs (Intel Xeon).", "Our DFT code, r²SCAN+rVV10+SOC single point with band energies, 2 runs (10 atoms, 24 k-points): 22 s (with a search for the band edges over many further k-points) and 24 s (bands at 11 k-points) on 16 vCPUs (Intel Xeon).", "Together these used 26 vCPU-minutes."]}}